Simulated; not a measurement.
{"formula": "Ce2Sm2C2I2Br3", "space_group": "C2/m", "property": "electric field gradients and quadrupole couplings", "method": {"name": "r²SCAN+rVV10", "program": "our DFT code", "known_error": "In our tests on 74 crystals, none a known magnet or with a U, 83 quadrupole couplings lay typically 10% from the measured ones, but small ones can be far off, and in four salts with nearly degenerate d orbitals Fe's Mössbauer splittings were mostly 1.6 to 3 times too large."}, "notes": ["The gradients are for atoms at rest. Vzz is the tensor's principal value of largest size. A coupling is the size of eQVzz/h, for the isotope's tabulated quadrupole moment Q (Stone, IAEA, INDC(NDS)-0833, 2021). A site's number counts its element's sites in the structure's order.", "Spin–orbit coupling is left out, which can move the gradients at and beside Ce and I. In our tests it moved some heavy elements' by next to nothing, and Bi's in Bi₂Se₃ by over half.", "The gradients are those of the magnetic state, whose order, uneven filling of the orbitals or slight distortion can give a site a gradient or an asymmetry that the structure's symmetry forbids. Where it makes a site's atoms differ, the largest is given. An NQR line leaves out the hyperfine field of that order, which would split it.", "In our tests on five metals of lanthanides with 4f in the core, each relaxed in both codes, our DFT code's and VASP's gradients at atoms other than the lanthanide and Pt differed by up to a quarter, and small ones and their asymmetries by more.", "Any hyperfine field from the 4f moments of Sm is left out.", "The remaining notes are on the crystal's structure and ground state.", "Sm is calculated as trivalent, with its 4f electrons held in the core, so their moment and levels are left out. Its PAW file is pslibrary's, regenerated with an added f projector that was set by agreement with VASP.", "The ground state's values with spin–orbit coupling are our DFT code's without it, plus the changes that VASP finds in r²SCAN, since our DFT code can't add it with our PAW files that hold 4f electrons in the core.", "r²SCAN+rVV10 can give a metal moments that are too large, or that the real one lacks, and can choose the wrong order."], "caution": "Some of these results are doubtful; see the notes after them.", "values": {"sites": {"Ce": {"Vzz_1e21_V_per_m2": null}, "Sm": {"Vzz_1e21_V_per_m2": null}, "C": {"Vzz_1e21_V_per_m2": -2.52, "asymmetry": 0.04}, "I": {"Vzz_1e21_V_per_m2": -8.93, "asymmetry": 0.53, "isotope": "127I", "quadrupole_coupling_size_MHz": 148, "highest_NQR_line_MHz": 42.4}, "Br1": {"Vzz_1e21_V_per_m2": -12.1, "asymmetry": 0.51, "Vzz_axis": "at 90° to its shortest bond (to Ce)", "isotope": "79Br", "quadrupole_coupling_size_MHz": 90.0, "highest_NQR_line_MHz": 46.9}, "Br2": {"Vzz_1e21_V_per_m2": 1.79, "asymmetry": 0.58, "Vzz_axis": "along c", "isotope": "79Br", "quadrupole_coupling_size_MHz": 13.4, "highest_NQR_line_MHz": 7.05}}}, "structure": {"cell": {"a": 19.577, "b": 3.954, "c": 8.275, "beta": 103.21}, "sites": [["Ce", "4i", 0.4978, 0, 0.2968], ["Sm", "4i", 0.1541, 0, 0.5885], ["C", "4i", 0.0366, 0, 0.5194], ["I", "4i", 0.3307, 0, 0.6965], ["Br", "2a", 0, 0, 0], ["Br", "4i", 0.3371, 0, 0.1497]], "relaxed_in": "r²SCAN+rVV10", "starting_structure": "a calculated one from the Open Quantum Materials Database"}, "ground_state": {"method": "r²SCAN+rVV10", "program": "our DFT code", "energy_above_hull_meV_per_atom": 0, "magnetic_order_without_the_4f_moments_of_Sm": "ferromagnetic", "kind_of_order_is_decided_in_this_method": false}, "notes_on_the_results": {"notes": ["In 10²¹ V/m², Vzz comes out as +5.15 (asymmetry 0.23) at Ce. That isn't given as a value, since the f shell may be partly filled, and this calculation can't be relied on for which of its orbitals are filled.", "In 10²¹ V/m², Vzz comes out as −12.0 (asymmetry 0.49) at Sm. That isn't given as a value, since the 4f electrons are frozen as a round shell, which leaves out their own gradient.", "At Br2, a coarser mesh of k-points changes the gradient by 14%.", "By Löwdin's projections, Br1's p orbital along the axis of Vzz holds 1.90 electrons, and the two across it 1.75 each on average; Br2's p orbital along the axis of Vzz holds 1.78 electrons, and the two across it 1.79 each on average. These counts move charge from anions to cations, so they compare only between sites with like neighbours, and to about 0.03 electron. In our tests an imbalance of under 0.2 electron followed the gradient poorly.", "At C and I, a coarser mesh of k-points may change the gradient by up to a quarter, or by 0.04 × 10²¹ V/m² where it is small.", "The remaining notes are on the crystal's structure and ground state.", "r²SCAN leaves the 4f electron of trivalent Ce at the Fermi level, which can make an insulator a metal. A partly filled 4f shell has several states in r²SCAN, and a calculation can end in one that is up to 0.1 eV per atom above the lowest. Sm is really divalent in salts such as its diiodide, but is held trivalent here. This crystal's salt-forming anions can't take three electrons from each Sm, so it may really hold Sm²⁺, with another gap, volume and energy, or lie above a mixture that does.", "The magnetic order is undecided, since the lowest states are too close to rank with confidence."]}, "run_times": {"this_property": ["Our DFT code, r²SCAN+rVV10 single point with electric field gradients, with its SCF unconverged, 3 runs (22 atoms, spin-polarised): from 8.7 min (180 k-points) to 40 min (336 k-points) on 16 vCPUs, summing to 86 min.", "Our DFT code, r²SCAN+rVV10 single point with electric field gradients, 2 runs (22 atoms, spin-polarised): 18 min (180 k-points) and 60 min (336 k-points) on 32 vCPUs (Intel Xeon).", "Our DFT code, r²SCAN+rVV10 single point (22 atoms, 240 k-points, spin-polarised): 32 min on 32 vCPUs (Intel Xeon).", "Together these used 82 vCPU-hours."]}}